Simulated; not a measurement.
{"step": "SiH4* → SiH3* + H*", "covered_by": "acac*, 4 in the cell, or 2.6 a nm²", "abbreviations": {"acac": "acetylacetonate, C5H7O2"}, "face": "CoSi(100)", "about": "Part of a network of reactions for the thermal atomic layer deposition of CoSi on itself. The slab was cut from the crystal at rev-vdW-DF2's lattice (a = 4.419 Å), and is 7.5 Å thick, with its lowest 50% of atoms held and Co and Si outermost. In rev-vdW-DF2 it had the lowest surface energy, by only 1 to 3%, of 29 endings of 6 low-index faces that aren't polar, each in its smallest cell, at chemical potentials midway between those of the film's equilibria with its two neighbouring solids. In rev-vdW-DF2's tests of this slab with Cl, CO and an adatom, a finer k-mesh than the energies' moved an energy of adsorption by up to 0.008 eV (0.5%), a wider cell (where the site was the same) by 0.005 eV (0.3%), and more held layers by 0.01 eV (0.7%), where the percentages are of those energies' mean size. The clean slab has no moment in rev-vdW-DF2, but r²SCAN+rVV10 has a magnetic state that is 20 meV an atom lower, which isn't used.", "method": "Plane-wave PAW DFT in our DFT code. rev-vdW-DF2 made the structures and vibrations, from starts that learned potentials proposed, and r²SCAN+rVV10, optB88-vdW and RPBE are single points on those structures. optB88-vdW is close kin to rev-vdW-DF2, so their agreement shows little. RPBE has no dispersion, so it binds large fragments too weakly, to the slab and to each other. A star marks what is adsorbed. Energies are electronic, with no zero-point energy unless they say so. PET-MAD ran with D3 dispersion. The slab is Co64Si64, with its lowest 64 atoms held, in a cell of 1.56 nm² by 25 Å, with a dipole correction. Its k-mesh is 2×2 shifted for structures and 2×2 shifted for energies, which are extrapolated from a Gaussian smearing of 0.2 eV. Each energy had a search for lower electronic states. rev-vdW-DF2's also tested for a magnet, and the other methods have spin only where it found one. In a bond or a structure the slab's atoms are marked (s) and the layer's (l), and z is from the slab's highest atom under the layer alone. Atoms count as bonded within 1.22 times the sum of their covalent radii plus 0.1 Å, and hollows of different stacking aren't told apart. Wavenumbers are with the slab held still, so by the reduced mass the stretch of a bond to one of its atoms is too low, by up to about half where that atom is much the lighter. The layer is held still too, so the stretch of a heavy atom's bond to one of its light atoms can be several times too low. The layer's copies are spectators, and whatever the equation names is added to them. Every structure has that same count, which stay whole on the slab but are arranged anew, and its energy is taken against the layer alone, as its own search arranged it, which needn't be the lowest way. What is added can squeeze the spectators into the rest of a small cell, which can cost more than on a wide face at this coverage. Only a metal atom that is added, bare or in a complex, may bond to spectators, and not if one of its ligands is their like. Any other bond to one counts as another species, and so as another step. Whether such a layer would form, or last at a process's temperature, isn't tested here. Each reactant and product is at its lowest found, in a cell of its own with the whole layer. But SiH4* was sought by landing the free molecule, so a lower form may lie behind a barrier. A path may pass through such a form, and the values still count from the given one.", "the_layer_alone_in_rev-vdW-DF2": {"copies_by_their_bonds": {"C to 1 Co (×3); O to 1 Si (×2)": 1, "C to 1 Co (×2); O to 1 Si (×2)": 1, "C to 1 Co; C to 1 Co and 1 Si; O to 1 Si (×2)": 1, "O to 1 Co; O to 1 Si": 1}}, "search": "The learned potential PET-MAD began 18 scans and 40 guesses with the bonds half made, tried tops in 112 further arrangements of the spectators, and refined the lowest. DFT tried 3 of its lowest paths, and a lower one may exist. Moves between sites, of the spectators too, are taken to be faster than the step.", "known_errors": ["Against 15 barriers of small molecules on Ru, Rh, Ir and NiAl, derived from measurements (three are those of functionals that match molecular beams, one of them RPBE), the mean absolute error was 0.41 eV (46% of the mean size) in rev-vdW-DF2, 0.50 (55%) in r²SCAN+rVV10, 0.35 (39%) in optB88-vdW and 0.16 (18%) in RPBE. On average rev-vdW-DF2 put the 7 from the gas 0.56 eV (77%) too low, the 5 splittings on the surface 0.29 eV (31%) too low and the 3 recombinations 0.28 eV (22%) too high. In rev-vdW-DF2, 29 differences between them of over 0.2 eV (0.87 on average) were 58% off, and 86% had the right sign. So rev-vdW-DF2 missed our pass mark (0.2 eV and 25%, with differences under 50% off and 85% right in sign). RPBE met it. Trends between faces are barely tested. No measured case had a halogen, a precursor or a large ligand, or was on Mo or a silicide.", "That check is of clean faces. Among spectators only two values were checked, water's binding among O on Ru and CO's barrier to burning among O on Rh (with 0.44 of a layer, against the measured 0.5), and the mean absolute error was 0.18 eV (20% of the mean size) in rev-vdW-DF2, 0.33 (37%) in r²SCAN+rVV10, 0.18 (21%) in optB88-vdW and 0.27 (30%) in RPBE. These are too few for a pass.", "A lower arrangement may exist. A fragment that is no step's reactant has seldom had such a start.", "Of 161 random states and tops on covered faces, a search twice as long from another seed found one lower by over 0.1 eV for 29 (18%), by 1.12 eV at most, and only a higher one for 25. It found one for 1 of the 2 that had none.", "In 14 random cases with no spin in the narrower cells, VASP's r²SCAN+rVV10 gave the saddles' heights over their two ends within 0.008 eV of this program's on average (1.0% of their mean size), and 0.04 eV at worst."], "outcome": "The top is a saddle that was converged on DFT's forces, with a negative curvature along its mode. DFT relaxations from its two sides gave the structures before and after it. Those could stop at 0.05 eV/Å, so either may be a shelf and no true minimum.", "top_above_the_reactants_eV": {"covered": {"rev-vdW-DF2": 0.44, "r²SCAN+rVV10": 0.44, "optB88-vdW": 0.48, "RPBE": 0.56, "range": "0.12 eV, 25% of their mean size (0.04 eV without RPBE)"}, "clean": {"rev-vdW-DF2": 0.09, "r²SCAN+rVV10": 0.17, "optB88-vdW": 0.07, "RPBE": 0.11}}, "top_above_the_free_molecule_eV": {"covered": {"rev-vdW-DF2": -0.32, "r²SCAN+rVV10": -0.46, "optB88-vdW": -0.38, "RPBE": 0.29, "range": "0.75 eV, 207% of their mean size (0.14 eV without RPBE)", "signs": "differ, but only by RPBE's"}, "clean": {"rev-vdW-DF2": -0.98, "r²SCAN+rVV10": -1.15, "optB88-vdW": -0.89, "RPBE": -0.4}}, "top_above_the_products_eV": {"covered": {"rev-vdW-DF2": 0.21, "r²SCAN+rVV10": 0.28, "optB88-vdW": -0.03, "RPBE": 0.05, "range": "0.31 eV, 218% of their mean size (0.31 eV without RPBE)"}, "clean": {"rev-vdW-DF2": 0.45, "r²SCAN+rVV10": 0.59, "optB88-vdW": 0.33, "RPBE": 0.37}}, "reaction_energy_eV": {"covered": {"rev-vdW-DF2": 0.24, "r²SCAN+rVV10": 0.16, "optB88-vdW": 0.51, "RPBE": 0.51, "range": "0.35 eV, 99% of their mean size (0.35 eV without RPBE)", "signs": "agree"}, "clean": {"rev-vdW-DF2": -0.36, "r²SCAN+rVV10": -0.41, "optB88-vdW": -0.27, "RPBE": -0.25}}, "rise_of_the_top_from_the_clean_face_eV": {"rev-vdW-DF2": 0.66, "r²SCAN+rVV10": 0.68, "optB88-vdW": 0.51, "RPBE": 0.69, "range": "0.18 eV, 28% of their mean size (0.17 eV without RPBE)", "signs": "agree"}, "rates": {"about": "By transition-state theory, at kT/h over the highest in free energy of the top and the two sides, with no tunnelling, diffusion or count of equivalent paths. Where two fragments meet, a constant is per site, and is to be multiplied by both coverages. The adsorbate's atoms vibrate harmonically on a rigid slab, with imaginary modes and those under 50 cm⁻¹ raised to that, which understates the entropy of what is loosely bound. They leave out the layer's own vibrations and the entropy of its arrangements.", "°C": [200, 300, 400], "forward": {"rev-vdW-DF2_zero_point_change_to_the_top_eV": -0.07, "rev-vdW-DF2_prefactor_over_the_top_at_300_°C_per_s": "9.4e+12", "log10_rate_constant_per_s": {"rev-vdW-DF2": [9.0, 9.7, 10.3], "r²SCAN+rVV10": [9.0, 9.8, 10.3], "optB88-vdW": [6.9, 7.9, 8.6], "RPBE": [6.9, 7.9, 8.6], "range": [2.1, 1.9, 1.7], "range_without_RPBE": [2.1, 1.9, 1.7]}}, "backward": {"rev-vdW-DF2_zero_point_change_to_the_top_eV": -0.07, "rev-vdW-DF2_prefactor_over_the_top_at_300_°C_per_s": "5.2e+13", "log10_rate_constant_per_s": {"rev-vdW-DF2": [12.1, 12.5, 12.8], "r²SCAN+rVV10": [11.3, 11.8, 12.2], "optB88-vdW": [13.0, 13.1, 13.1], "RPBE": [13.0, 13.1, 13.1], "range": [1.7, 1.3, 0.9], "range_without_RPBE": [1.7, 1.3, 0.9]}}, "from_the_gas": {"about": "Of an ideal gas that is trapped at every collision, and then either leaves or takes this step, on 15 sites a nm². It assumes a free way to where the path begins, which may be a ready hole in the layer, so the real chance may be orders of magnitude lower.", "collisions_per_site_and_s_at_10_Pa": [14000.0, 13000.0, 12000.0], "log10_chance_per_collision_if_the_way_in_is_free": {"rev-vdW-DF2": [0.0, -0.1, -0.2], "r²SCAN+rVV10": [0.0, 0.0, 0.0], "optB88-vdW": [-0.3, -0.6, -0.8], "RPBE": [-6.3, -5.6, -5.2], "range": [6.3, 5.6, 5.2], "range_without_RPBE": [0.3, 0.6, 0.8]}}}, "in_rev-vdW-DF2": {"apart": {"SiH4*": "Si to 1 Co; H to 1 Co", "H*": "H to 2 Co", "SiH3*": "Si to 2 Co and 2 Si; H to 1 Co"}, "along_the_path": {"before": {"eV_against_the_top_on_the_structures_mesh": -0.11, "parting_Si1–H2_Å": 1.84, "bonded": "Si to 1 Co and 1 Si; H to 1 Co"}, "top": {"eV_against_the_top_on_the_structures_mesh": 0.0, "parting_Si1–H2_Å": 2.41, "bonded": "Si to 1 Co and 1 Si; H to 1 Co"}, "after": {"eV_against_the_top_on_the_structures_mesh": -0.04, "parting_Si1–H2_Å": 2.77, "bonded": "Si to 1 Co and 1 Si; H to 2 Co"}}, "at_the_top": {"bonds_to_the_slab_Å": {"Si1–Co(s)": [2.26], "Si1–Si(s)": [2.8], "H2–Co(s)": [1.53]}, "own_bonds_Å": {"Si1–H3": 1.5, "Si1–H4": 1.53, "Si1–H5": 1.51}, "bader_charge_e": -0.18, "bader_charges_e": {"Si1": 1.96, "H2": -0.17, "H3": -0.65, "H4": -0.66, "H5": -0.66}, "work_function_eV": {"the_layer_alone": 3.63, "with_it": 3.61}, "wavenumbers_cm-1": "433i 107 123 220 274 302 481 512 874 909 928 1777 1960 2048 2138", "to_the_nearest_spectators_Å": ["H3–H(l) 2.20", "H5–H(l) 2.37", "H4–C(l) 2.87"], "structure_Å": "Si1 0.00 0.00 2.02; H2 1.99 -0.11 0.67; H3 0.60 1.14 2.78; H4 -1.49 0.28 2.20; H5 0.17 -1.21 2.92; Si(s) -1.49 0.77 -0.22; Co(s) 0.69 -0.23 -0.12; H(l) 2.62 1.76 3.38; H(l) -0.01 -3.35 1.93; C(l) -3.96 -0.84 3.14"}}, "notes": ["Some of the clean face's values are from a cell of another width.", "On the clean face, the saddle's mode hardly changes the reacting Si–H distance, so it's mainly another motion, such as a turn, a slide or an approach to the slab."], "doubts": ["The barrier to getting through the layer from the gas has no estimate here, and may be what limits this step.", "Some of these results are doubtful; see the notes after them."], "notes_on_the_results": {"doubts": ["On PET-MAD 7 of 32 starts of SiH4* on the clean face broke up, so it may split as it lands. Its state is only the lowest that stayed whole."]}, "run_times": ["a search for a fragment's layers with the learned potential PET-MAD (268 atoms): 9,609 s on 16 vCPUs (AMD EPYC).", "anneals by molecular dynamics, and relaxations with a learned potential, and not DFT (184 atoms): 136 s on one shared H100.", "relaxations with a learned potential, and not DFT (184 atoms): 2 s on one shared H100.", "rev-vdW-DF2 relaxation of a slab in our DFT code, 4 runs (184 atoms): 421 to 984 s each on 16 vCPUs (AMD EPYC).", "rev-vdW-DF2 single point on a slab in our DFT code, with a search for lower electronic states, 4 runs (184 to 189 atoms): 63 to 9,361 s each on 16 vCPUs (AMD EPYC, Intel Xeon).", "a search for a fragment's poses with the learned potential PET-MAD (133 atoms): 581 s on 16 vCPUs (AMD EPYC).", "a search for a step's saddles with the learned potential PET-MAD, 2 runs (133 to 189 atoms): 1,273 to 4,834 s each on 16 vCPUs (AMD EPYC).", "a search for a fragment's poses among spectators with the learned potential PET-MAD (189 atoms): 2,132 s on 16 vCPUs (AMD EPYC).", "rev-vdW-DF2 search for a saddle and its ends in our DFT code, with the learned potential PET-MAD choosing the steps (189 atoms): 6,212 s on 16 vCPUs (Intel Xeon).", "r²SCAN+rVV10 single point on a slab in our DFT code, with a search for lower electronic states, 2 runs (184 to 189 atoms): 225 to 277 s each on 16 vCPUs (AMD EPYC).", "optB88-vdW single point on a slab in our DFT code, with a search for lower electronic states, 2 runs (184 to 189 atoms): 78 to 223 s each on 16 vCPUs (AMD EPYC, Intel Xeon).", "RPBE single point on a slab in our DFT code, with a search for lower electronic states, 2 runs (184 to 189 atoms): 58 to 103 s each on 16 vCPUs (AMD EPYC, Intel Xeon).", "rev-vdW-DF2 force constants of an adsorbate by finite differences in our DFT code (189 atoms): 2,305 s on 16 vCPUs (Intel Xeon)."]}